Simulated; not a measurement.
{"material": "amorphous Al₄₈Si₂₄B₁₉Zr₉ oxide", "family": "silicate glasses and oxynitrides", "design": {"base": "Al", "second": "Si", "second_percent": 24, "third": "B", "third_percent": 19, "fourth": "Zr", "fourth_percent": 9, "nitrogen": 0}, "nominal_atomic_percent": {"Al": 18.01, "B": 7.13, "O": 62.48, "Si": 9.01, "Zr": 3.38}, "method": "One cell of this glass, which learned potentials quenched from the melt and DFT then relaxed. One cell's values scatter about the glass's. Springs kept the hot anions from pairing. So fast a quench leaves more disorder than a real glass has, and the composition may really crystallise or unmix. VASP then calculated the cells in r²SCAN+rVV10 at one k-point, without spin. A cell counts as relaxed if no force is over 0.15 eV/Å. A learned potential proposes how the ions follow a strain or a field, and directions in which it slides are pinned. That can leave one cell's modulus a fifth too high. The moduli are Voigt's averages, an upper bound. Neighbours are counted within 1.32 times the cation's usual distance to its three nearest anions, and their means are over the cations. The mean bond length averages each kind of bond's median. The formation energy is from the elements' crystals and molecules, whose runs had their own cutoff and k-meshes, with no correction. The electrons' responses are plain r²SCAN's. The spectrum is of independent electrons on a finer mesh, with the empty bands raised by HSE06's shift. Tauc's line is fitted where α is 30,000 to 200,000 per cm, and no gap is given where it ends well below the cells' lowest transitions. The index is at 633 nm, from ε∞ in a finite field, with that spectrum's dispersion.", "check_against_measurements": {"summary": "Against measurements on dense films and bulk glasses of oxides and oxynitrides, this method's mean error, and its root-mean-square error in a change, were: density 1% low and 5% (45 cases); Young's modulus 18% low and 21% (29 cases); index 1% high and 3% (34 cases); dielectric constant κ 3% low and 37% (76 cases); Tauc gap 13% low and 23% (31 cases, and 1 with no value). Over amorphous materials of all sorts, they were 1% high and 2% for 50 bond lengths, and 1% high and 13% for 53 coordination numbers. No formation energy or thermal conductivity was compared.", "properties": {"density": {"bar": "met", "least_change_taken_as_resolved": "12%"}, "Young's modulus": {"bar": "missed, with an error in a change of 21% (23% among films), against a bar of 11% and 64% for predicting no change", "least_change_taken_as_resolved": "26%"}, "refractive index": {"bar": "missed, with an error in a change of 4.1% among films, against a bar of 3.5% and 19% for predicting no change", "least_change_taken_as_resolved": "7%"}, "dielectric constant κ": {"bar": "missed, with an error in a change of 37% (45% among films), against a bar of 15% and 90% for predicting no change", "least_change_taken_as_resolved": "57%"}, "Tauc gap": {"bar": "missed, with an error in a change of 23%, against a bar of 9% and 39% for predicting no change", "least_change_taken_as_resolved": "26%"}, "mean bond length": {"bar": "missed, with an error in a change of 2.7% among films, against a bar of 2% and 22% for predicting no change", "least_change_taken_as_resolved": "4%"}, "mean coordination number": {"bar": "missed, with an error in a change of 13% (15% among films), against a bar of 10% and 69% for predicting no change", "least_change_taken_as_resolved": "17%"}}}, "atoms_in_the_cell": {"Al": 18, "B": 6, "O": 62, "Si": 9, "Zr": 4}, "density_g_per_cm3": 3.128, "youngs_modulus_gpa": 106.158, "mean_coordination": 4.378, "mean_bond_length_angstrom": 1.764, "formation_energy_ev_per_atom": -3.065, "static_dielectric_constant": 8.322, "refractive_index": 1.68, "tauc_gap_ev": 5.347, "bulk_modulus_gpa": 74.39, "shear_modulus_gpa": 42.054, "electronic_dielectric_constant": 2.776, "hse06_gap_between_levels_at_gamma_ev": 5.344, "failures": [], "structure_from_the_learned_potential": {"cubic_cell_side_angstrom": 10.47, "positions_angstrom": {"Al": [[6.959, 8.937, 6.969], [8.21, 1.75, 4.635], [9.831, 9.466, 8.476], [3.041, 10.342, 6.19], [8.011, 6.798, 2.769], [10.064, 5.544, 0.781], [4.992, 2.34, 6.005], [6.825, 10.098, 9.997], [6.173, 7.541, 4.842], [0.949, 3.121, 1.504], [5.538, 0.068, 4.441], [1.284, 8.019, 4.67], [8.31, 2.81, 0.111], [0.659, 5.398, 3.233], [2.993, 7.828, 7.359], [6.786, 1.411, 1.977], [4.629, 0.064, 8.385], [3.932, 3.095, 3.164]], "B": [[5.64, 6.548, 7.691], [7.427, 4.19, 2.387], [9.476, 9.666, 5.976], [2.063, 6.005, 0.506], [0.222, 0.351, 0.324], [0.57, 1.101, 7.124]], "O": [[8.738, 0.07, 5.129], [2.616, 2.877, 0.025], [10.145, 8.785, 4.995], [2.438, 2.423, 2.502], [1.361, 5.107, 1.544], [3.338, 9.462, 7.928], [1.75, 1.195, 6.414], [8.682, 8.994, 7.033], [7.715, 3.424, 9.04], [1.086, 4.021, 6.246], [1.443, 8.729, 3.056], [0.263, 0.137, 9.489], [6.262, 5.549, 8.366], [4.535, 7.023, 4.728], [7.636, 6.395, 4.553], [0.941, 5.819, 9.934], [3.268, 5.46, 0.037], [4.844, 0.61, 10.029], [0.73, 0.765, 3.858], [5.957, 10.306, 2.689], [8.605, 8.438, 2.2], [5.048, 3.67, 9.733], [7.49, 1.098, 0.303], [9.872, 5.512, 7.92], [4.072, 8.447, 2.238], [10.227, 9.7, 1.108], [5.689, 4.666, 4.952], [2.519, 10.05, 1.037], [6.404, 7.756, 3.032], [2.081, 7.362, 0.909], [8.305, 1.118, 2.956], [6.287, 9.854, 8.295], [5.733, 3.191, 7.277], [9.65, 6.014, 2.526], [0.377, 8.068, 8.529], [9.782, 3.774, 0.565], [3.637, 2.664, 4.854], [1.839, 6.351, 7.514], [7.938, 4.328, 6.264], [8.465, 9.244, 9.774], [7.222, 5.427, 1.976], [0.448, 3.647, 3.271], [3.817, 4.832, 3.21], [7.3, 3.133, 1.538], [0.016, 2.071, 7.879], [6.358, 1.611, 4.954], [7.757, 3.82, 3.714], [9.642, 2.527, 5.366], [4.365, 6.9, 7.864], [6.348, 9.25, 5.341], [1.305, 6.321, 4.489], [6.431, 7.266, 6.775], [2.315, 8.625, 5.932], [10.403, 10.343, 6.966], [2.86, 4.05, 8.232], [6.194, 8.856, 0.576], [3.855, 10.43, 4.639], [3.43, 5.075, 5.91], [0.411, 1.482, 1.03], [4.361, 0.989, 6.949], [5.009, 2.097, 2.146], [9.293, 7.007, 0.161]], "Si": [[7.289, 4.838, 4.936], [5.628, 8.786, 2.058], [9.126, 8.511, 0.643], [6.207, 3.945, 8.579], [3.471, 4.069, 9.734], [2.295, 4.827, 6.953], [2.511, 8.617, 1.821], [4.276, 5.466, 4.607], [0.478, 6.502, 8.527]], "Zr": [[1.365, 2.418, 4.603], [9.813, 10.051, 3.282], [3.496, 1.269, 0.914], [9.624, 3.689, 7.099]]}}, "structure_relaxed_by_dft": {"cubic_cell_side_angstrom": 10.466, "positions_angstrom": {"Al": [[6.956, 8.926, 6.97], [8.206, 1.758, 4.63], [9.843, 9.456, 8.468], [3.046, 10.339, 6.2], [8.009, 6.796, 2.766], [10.059, 5.54, 0.773], [4.99, 2.332, 6.008], [6.836, 10.088, 9.984], [6.171, 7.537, 4.839], [0.965, 3.123, 1.493], [5.544, 0.062, 4.438], [1.284, 8.012, 4.675], [8.299, 2.802, 0.104], [0.655, 5.389, 3.229], [2.949, 7.847, 7.396], [6.781, 1.404, 1.969], [4.62, 0.068, 8.404], [3.946, 3.094, 3.174]], "B": [[5.612, 6.557, 7.701], [7.424, 4.183, 2.387], [9.473, 9.664, 5.973], [2.063, 6.0, 0.505], [0.247, 0.351, 0.318], [0.573, 1.105, 7.132]], "O": [[8.736, 0.08, 5.129], [2.597, 2.892, 0.042], [10.145, 8.78, 4.991], [2.45, 2.419, 2.515], [1.358, 5.1, 1.542], [3.314, 9.48, 7.951], [1.755, 1.196, 6.417], [8.679, 8.986, 7.035], [7.699, 3.418, 9.035], [1.091, 4.016, 6.246], [1.453, 8.714, 3.063], [0.291, 0.123, 9.478], [6.23, 5.561, 8.393], [4.525, 7.038, 4.71], [7.65, 6.402, 4.552], [0.939, 5.807, 9.923], [3.271, 5.461, 0.032], [4.84, 0.613, 10.049], [0.734, 0.766, 3.847], [5.954, 10.296, 2.682], [8.605, 8.427, 2.195], [5.045, 3.649, 9.734], [7.494, 1.095, 0.292], [9.851, 5.517, 7.921], [4.071, 8.438, 2.212], [10.226, 9.703, 1.109], [5.693, 4.69, 4.928], [2.494, 10.044, 1.035], [6.403, 7.749, 3.028], [2.061, 7.36, 0.903], [8.293, 1.112, 2.955], [6.279, 9.852, 8.292], [5.72, 3.223, 7.258], [9.648, 6.013, 2.517], [0.412, 8.067, 8.517], [9.767, 3.773, 0.553], [3.644, 2.668, 4.863], [1.835, 6.336, 7.508], [7.931, 4.332, 6.269], [8.479, 9.246, 9.763], [7.217, 5.424, 1.983], [0.448, 3.638, 3.261], [3.798, 4.827, 3.209], [7.299, 3.125, 1.535], [0.012, 2.077, 7.887], [6.354, 1.611, 4.956], [7.76, 3.812, 3.719], [9.641, 2.525, 5.367], [4.343, 6.937, 7.872], [6.361, 9.246, 5.335], [1.297, 6.31, 4.49], [6.413, 7.258, 6.768], [2.303, 8.629, 5.944], [10.396, 10.345, 6.964], [2.87, 4.042, 8.226], [6.213, 8.841, 0.565], [3.862, 10.417, 4.649], [3.444, 5.084, 5.911], [0.439, 1.486, 1.02], [4.365, 0.992, 6.963], [5.014, 2.088, 2.156], [9.301, 7.006, 0.147]], "Si": [[7.294, 4.842, 4.934], [5.63, 8.775, 2.043], [9.133, 8.511, 0.639], [6.198, 3.951, 8.576], [3.471, 4.063, 9.734], [2.306, 4.822, 6.947], [2.504, 8.609, 1.815], [4.27, 5.479, 4.597], [0.477, 6.495, 8.518]], "Zr": [[1.375, 2.416, 4.601], [9.804, 10.05, 3.285], [3.476, 1.268, 0.931], [9.624, 3.691, 7.095]]}}, "run_times": ["melt and quench on the learned potential PET-MAD-S 1.6 (with VASP's single points, to correct its pressure), 6 runs (96 to 104 atoms): 4,521 to 5,646 s each on 4 vCPUs (AMD EPYC, Intel Xeon).", "r²SCAN+rVV10 relaxation in VASP, 6 runs (96 to 104 atoms): 215 to 392 s each on 16 vCPUs (AMD EPYC).", "r²SCAN response to a field in VASP, 4 runs (96 to 104 atoms): 619 to 1,438 s each on 16 vCPUs (AMD EPYC, Intel Xeon).", "r²SCAN+rVV10 force constants in VASP, 4 runs (96 to 104 atoms): 421 to 700 s each on 16 vCPUs (AMD EPYC, Intel Xeon).", "r²SCAN+rVV10 elastic constants in VASP, 6 runs (96 to 104 atoms): 573 to 1,155 s each on 16 vCPUs (AMD EPYC, Intel Xeon).", "HSE06 levels in VASP, 4 runs (96 to 104 atoms): 93 to 212 s each on 16 vCPUs (AMD EPYC, Intel Xeon).", "r²SCAN optical spectrum in VASP, 4 runs (96 to 104 atoms): 472 to 835 s each on 16 vCPUs (AMD EPYC, Intel Xeon)."]}